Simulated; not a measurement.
{"formula": "Zr2GaC", "space_group": "R-3m", "property": "orbital make-up of the electronic states", "method": {"name": "r²SCAN, with Löwdin's projections of the states", "program": "our DFT code", "known_error": "In our tests on 61 crystals, our DFT code and VASP agreed within 0.05 eV on a centre and 1 point on a share nine times in ten, but another choice of orbitals often changes a share by 10 to 60% of itself, and typically moves a centre by 0.1 eV, or by 0.3 for an early metal's d and 0.7 for a metal's p."}, "notes": ["Our DFT code projects the states on free atoms' orbitals, made orthogonal by Löwdin's method, and our own script averages over energy, so counts and shares are approximate.", "A shell's centre is the mean energy of the middle 80% of its filled states, over all its element's atoms, and its marks are the means around their 10% and 90% points. Its count includes its share of the bonds, so a formally empty shell has one too.", "Energies are from the Fermi level, and states are counted down to −17 eV. A shell may have gaps between its marks, so its centre is a mean and needn't be a level. Weight in a distant band can pull a mark far out, and the centre too.", "Densities of states are of both spins, and are converged to about 5%, except beside narrow peaks and in dips. Those at the Fermi level are averaged over about 0.1 eV, so beside a steep edge they take in its tail.", "The rest of the states lies in shells that aren't named, such as most elements' outer s, or in no orbital, as between the atoms. Most metals' empty p shells aren't projected on, so their neighbours' counts and shares take in part of that weight."], "caution": "The crystal's structure or ground state is in some doubt; see the notes after the results.", "structure": {"cell": {"a": 3.332, "c": 21.037}, "sites": [["Zr", "6c", 0, 0, 0.2271], ["Ga", "3a", 0, 0, 0], ["C", "3b", 0, 0, 0.5]], "relaxed_in": "r²SCAN", "starting_structure": "a calculated one from the Alexandria database"}, "values": {"filled_shells": {"Zr 4d": {"electrons_per_atom": 2.9, "centre_eV": -2.55, "lower_mark_eV": null, "upper_mark_eV": -0.6}, "Ga 4s": {"electrons_per_atom": 1.3, "centre_eV": -5.92, "lower_mark_eV": -7.9, "upper_mark_eV": -3.1}, "Ga 4p": {"electrons_per_atom": 2.2, "centre_eV": -2.0, "lower_mark_eV": null, "upper_mark_eV": -0.4}, "C 2p": {"electrons_per_atom": 3.3, "centre_eV": -3.19, "lower_mark_eV": -4.3, "upper_mark_eV": -2.1}}, "states_at_the_fermi_level_per_eV_per_atom": 0.31, "mean_states_per_eV_per_atom_in_ranges_from_the_fermi_level": {"−1.5 to 0 eV": 0.58, "−0.3 to 0 eV": 0.37, "0 to 0.3 eV": 0.26, "0 to 1.5 eV": 0.37}, "shares_at_the_fermi_level_percent": {"Zr 4d": 67, "Ga 4p": 23, "C 2p": 5, "Ga 4s": 1, "the rest": 4}, "states_at_the_fermi_level_per_eV_per_atom_of_its_element": {"Zr 4d": 0.41, "Ga 4s": 0.018, "Ga 4p": 0.27, "C 2p": 0.067}}, "ground_state": {"method": "r²SCAN", "program": "our DFT code", "energy_above_hull_meV_per_atom": 49, "magnetic_order": "none"}, "notes_on_the_results": {"notes": ["Part of Zr 4d lies far down, among the s bands, which pull its lower mark down to −7.2 eV, so that isn't given as a value.", "Part of Ga 4p lies far down, among the s bands, which pull its lower mark down to −6.0 eV, so that isn't given as a value.", "Within 1.5 eV of the Fermi level the density of states, per eV and atom and averaged over about 0.1 eV, is highest (1.23) at −1.35 eV. It stays above half of that from −1.63 to −1.12 eV. Within 1.5 eV of the Fermi level it is lowest (0.23) at +0.30 eV.", "The remaining notes are on the crystal's structure and ground state.", "Another structure of this formula, one built by analogy in space group P6_3/mmc, lies 11 meV per atom below the crystal."]}, "run_times": {"this_property": ["Our DFT code, r²SCAN single point with density of states (4 atoms, 12×12×12 k-mesh, 23×23×23 k-mesh for the density of states): 12 s on 16 vCPUs (AMD EPYC)."]}}